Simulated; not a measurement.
{"formula": "Fe3Ni6Cu", "space_group": "P2_1/m", "property": "relaxed structure and formation energy", "method": {"name": "r²SCAN", "program": "dft", "known_error": "On magnetic metals in our tests, it missed measured formation enthalpies by 0.08 eV per atom and volumes by 2% on average. Its competing phases and elements may have used any of our builds. Put on one zero, their energies agreed within 0.13 meV per atom in nine of ten, but about one magnetic run in fifty ended in another state."}, "notes": ["A learned potential took the relaxation's first steps, and DFT finished it. No distortion of lower symmetry was looked for, except any that an order of spins or orbitals brings, so the crystal may be unstable against one.", "The hull is built from a list of measured and predicted phases of these elements, in the same method. Most of those were relaxed by a learned potential and then loosely by DFT, which in a few left the potential's cell as it was.", "In our tests the cohesive energies of 22 transition metals missed by 0.4 eV per atom on average, and a compound carries its elements' errors in proportion.", "The states at the Fermi level are averaged over about 0.1 eV.", "A label such as Fe1 counts that element's sites, in the structure's order.", "The formation energy is relative to ferromagnetic bcc Fe, ferromagnetic fcc Ni and fcc Cu.", "Our list of phases has no other structure of this formula, so none was compared.", "r²SCAN puts the magnetic metals Cr, Fe and Co too low in energy beside many of their compounds, so one that has been made can seem unstable, most of all where that element is among its competing phases. In our tests, the formation energies of CoSb, Co₂P, Zr₂Co, HfCo₂, FeGe, FeSi and Cr₃Si lay about 0.1 to 0.2 eV per atom above measured ones, but those of Pt's alloys with Cr or Fe (CrPt₃, FePt, FePt₃ and Fe₃Pt) lay about as far below.", "r²SCAN can give a metal moments that are too large, or that the real one lacks, and can choose the wrong order."], "structure": {"cell": {"a": 6.653, "b": 4.086, "c": 8.724, "beta": 110.75}, "sites": [["Fe", "2e", 0.079, 0.25, 0.2243], ["Fe", "2e", 0.2938, 0.25, 0.0216], ["Fe", "2e", 0.6734, 0.25, 0.621], ["Ni", "2e", 0.0912, 0.25, 0.7291], ["Ni", "2e", 0.291, 0.25, 0.5258], ["Ni", "2e", 0.4902, 0.25, 0.3222], ["Ni", "2e", 0.4927, 0.25, 0.8286], ["Ni", "2e", 0.6914, 0.25, 0.132], ["Ni", "2e", 0.891, 0.25, 0.928], ["Cu", "2e", 0.8909, 0.25, 0.4304]], "relaxed_in": "r²SCAN", "before_relaxation": {"source": "a calculated one from the Alexandria database", "space_group": "P2_1/m", "cell": {"a": 6.675, "b": 4.093, "c": 8.741, "beta": 109.5}, "sites": [["Fe", "2e", 0.0947, 0.25, 0.2306], ["Fe", "2e", 0.2974, 0.25, 0.0283], ["Fe", "2e", 0.69, 0.25, 0.63], ["Ni", "2e", 0.0989, 0.25, 0.7345], ["Ni", "2e", 0.301, 0.25, 0.5337], ["Ni", "2e", 0.4963, 0.25, 0.3277], ["Ni", "2e", 0.4983, 0.25, 0.8321], ["Ni", "2e", 0.6963, 0.25, 0.1329], ["Ni", "2e", 0.8961, 0.25, 0.9317], ["Cu", "2e", 0.897, 0.25, 0.4321]]}}, "values": {"formation_energy_eV_per_atom": -0.047, "energy_above_hull_meV_per_atom": 63, "cohesive_energy_eV_per_atom": 4.63, "band_gap_eV": 0.0, "states_at_fermi_level_per_eV_per_atom": 0.59, "unenhanced_sommerfeld_coefficient_mJ_per_K2_per_mol_of_atoms": 1.39, "density_g_per_cm3": 8.73, "volume_Å3_per_atom": 11.09, "magnetic_order": "ferromagnetic", "kind_of_order_is_decided_in_this_method": true, "net_moment_μB_per_formula_unit": 13.34, "dimensions_of_bonding": 3, "is_polar": false, "nearest_neighbours_Å": {"Fe–Ni": 2.38, "Ni–Ni": 2.45, "Ni–Cu": 2.47}, "neighbours": {"Fe1": "8 Ni at 2.41 to 2.56 Å, 1 Cu at 2.53 Å and 3 Fe (1 at 2.64 and 2 at 2.67 Å) [anticuboctahedron]", "Fe2": "11 Ni at 2.43 to 2.57 Å and 1 Fe at 2.64 Å [anticuboctahedron]", "Fe3": "9 Ni at 2.38 to 2.60 Å, 1 Cu at 2.56 Å and 2 Fe at 2.67 Å [anticuboctahedron]", "Ni1 and Ni2": "4 Fe at 2.38 to 2.60 Å, 3 Cu at 2.47 to 2.50 Å and 5 Ni at 2.50 to 2.59 Å [anticuboctahedron]", "Ni3": "5 Fe at 2.45 to 2.56 Å, 6 Ni at 2.45 to 2.59 Å and 1 Cu at 2.49 Å [anticuboctahedron]", "Ni4": "8 Ni at 2.45 to 2.50 Å and 4 Fe (1 at 2.48, 1 at 2.50 and 2 at 2.57 Å) [anticuboctahedron]", "Ni5": "4 Fe (1 at 2.41, 2 at 2.46 and 1 at 2.47 Å), 7 Ni at 2.47 to 2.57 Å and 1 Cu at 2.47 Å [anticuboctahedron]", "Ni6": "7 Fe at 2.44 to 2.55 Å and 5 Ni at 2.48 to 2.57 Å [anticuboctahedron]", "Cu": "8 Ni (4 at 2.47, 2 at 2.49 and 2 at 2.50 Å), 2 Fe at 2.53 and 2.56 Å and 2 Cu at 2.55 Å [anticuboctahedron]"}, "lowest_mixture_of_other_formulas": [{"formula": "FeNi3", "space_group": "Pm-3m", "share_of_atoms": 0.6, "formation_energy_eV_per_atom": -0.13, "structure_is_from": "the Materials Project"}, {"formula": "FeNi", "space_group": "P4/mmm", "share_of_atoms": 0.3, "formation_energy_eV_per_atom": -0.105, "structure_is_from": "the Materials Project"}, {"formula": "Cu", "share_of_atoms": 0.1}], "energy_above_that_mixture_meV_per_atom": 63}, "run_times": {"relaxation_and_ground_state": ["The learned potential PET-OMat, first guess at the structure, which DFT may not use (20 atoms): 9 s on 4 vCPUs (AMD EPYC).", "r²SCAN single point (20 atoms, 50 k-points, spin-polarised): 57 s on 4 vCPUs (Intel Xeon).", "r²SCAN single point, 45 runs: from 16 s (20 atoms, 200 k-points, light settings) to 7.8 min (80 atoms, 72 k-points, spin-polarised, light settings) on 16 vCPUs, summing to 71 min.", "r²SCAN relaxation, 4 runs (spin-polarised): from 2.1 min (20 atoms, 384 k-points, 4 steps) to 2.9 min (40 atoms, 90 k-points, 5 steps) on 16 vCPUs (Intel Xeon), summing to 9.9 min.", "r²SCAN single point with band energies, 2 runs (20 atoms, 384 k-points, bands at 153 k-points, spin-polarised): 1.8 to 1.9 min each on 16 vCPUs (Intel Xeon).", "Together these used 23 vCPU-hours."]}}